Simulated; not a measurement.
{"formula": "MgCN2", "space_group": "R-3m", "property": "quasiparticle band gap", "method": {"name": "G₀W₀ from r²SCAN, without phonons or spin–orbit coupling", "program": "dft", "known_error": "In our tests on 44 semiconductors without heavy atoms, none an oxide, G₀W₀ from r²SCAN missed the measured band gap by 0.15 eV on average, and was more often too wide."}, "notes": ["Excitons absorb light below this gap: by some tens of meV in a covalent semiconductor, by up to several tenths of an eV in an oxide, and by 1 to 4 eV where molecular ions or separate groups, such as NO₂⁻ or VO₄³⁻, hold them.", "The DFT code gives the quasiparticle levels, and our own scripts extrapolate them in plane waves and k-points and interpolate them onto a denser mesh of k-points.", "Coordinates of k are in the reciprocal axes of the conventional cell."], "caution": "The crystal's structure or ground state is in some doubt; see the notes after the results.", "values": {"band_gap_eV": 6.74, "gap_type": "indirect", "valence_top_at": "zone-boundary point k = (0, 0, 1.5)", "conduction_bottom_at": "zone-boundary point k = (0.5, 0, 0.5)", "least_direct_gap_eV": 7.25, "least_direct_gap_at": "zone-boundary point k = (0, 0, 1.5)", "numerical_error_eV": 0.14, "quasiparticle_weight_at_valence_top": 0.81, "quasiparticle_weight_at_conduction_bottom": 0.84, "gap_between_the_same_states_in_r²SCAN_eV": 4.29, "gap_between_the_same_states_with_bare_exchange_eV": 12.3}, "structure": {"cell": {"a": 3.264, "c": 14.125}, "sites": [["Mg", "3a", 0, 0, 0], ["C", "3b", 0, 0, 0.5], ["N", "6c", 0, 0, 0.4134]], "relaxed_in": "r²SCAN", "starting_structure": "a calculated one from the Materials Project"}, "ground_state": {"method": "r²SCAN", "program": "dft", "energy_above_hull_meV_per_atom": 0, "band_gap_eV": 4.29, "magnetic_order": "none"}, "notes_on_the_results": {"notes": ["On 108 k-points, with the screening and the empty bands cut off at 100 eV, G₀W₀'s gap is an unconverged 6.44 eV. Extrapolating the mesh, from 49 and 108 points, changes that by −0.01 eV. Extrapolating the basis, by runs with harder PAW files and cutoffs of up to 600 eV on a coarser mesh, changes it by +0.30 eV. An edge lies between the mesh's points, where the correction is interpolated. The numerical error is about ±0.14 eV, mostly from interpolating between the mesh's k-points.", "The remaining notes are on the crystal's structure and ground state.", "Learned potentials relaxed some other structures of this formula and put them higher, and DFT didn't calculate them, so one may still be lower."]}, "run_times": {"this_property": ["G₀W₀@r²SCAN quasiparticle energies with their ground state, 5 runs (4 atoms): from 9 s (16 k-points, 111 bands, 100 eV screening cutoff) to 2.3 min (16 k-points, 801 bands, 400 eV screening cutoff) on 4 vCPUs (Intel Xeon), summing to 4.2 min.", "G₀W₀@r²SCAN quasiparticle energies with their ground state (4 atoms, 16 k-points, 1,462 bands, 600 eV screening cutoff): 4.2 min on 16 vCPUs (AMD EPYC).", "r²SCAN single point with band energies (4 atoms, 196 k-points, bands at 23 k-points): 2 s on 4 vCPUs (Intel Xeon).", "Together these used 85 vCPU-minutes."]}}